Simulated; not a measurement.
{"series": "Dopants on 1.56% of the C sites of 4H-SiC (7.6×10²⁰ cm⁻³)", "what_changes": "the dopant", "about": "These values are gathered from the members' own records, and the series may have further members that aren't given here. A pair of members is compared in the methods that have both. The methods disagree on it if two put it in opposite orders, each by more than any stated margin, and it's otherwise too close to tell if one is within that margin. Signs are counted likewise. A percentage is null where the mean size is within the margin. Agreement between methods doesn't show that they're right.", "quantities": [{"quantity": "free electrons for each dopant, with holes negative", "methods_and_checks": ["Plane-wave PAW calculations in VASP 6.6.1 (our patched build) of ordered supercells with the undoped lattice, on r²SCAN's structures (with rVV10 in a layered host), with no spin–orbit coupling. Our own script unfolds their bands onto the host's."], "members": [{"member": "Be", "note": "It takes the site C 2a, beside 4 Si (quasi-cubic). Another site or form lies close, and the other methods might prefer it. In HSE06, r²SCAN, TASK and LAK it has a moment. In HSE06, r²SCAN, TASK and LAK a band edge isn't well defined.", "HSE06": 0.0, "r²SCAN": 0.0, "TASK": 0.0, "LAK": 0.0}, {"member": "B", "note": "It takes the site C 2a, beside 4 Si (quasi-cubic). Another site or form lies close, and the other methods might prefer it. In HSE06 it has a moment. In HSE06, r²SCAN, TASK and LAK its carriers are neither clearly free nor clearly bound. In HSE06, r²SCAN, TASK and LAK a band edge isn't well defined."}, {"member": "N", "note": "It takes the site C 2a, beside 4 Si (quasi-cubic). Another site or form lies close, and the other methods might prefer it. In HSE06, r²SCAN, TASK and LAK its effect on the Fermi level is uncertain.", "HSE06": 1.0, "r²SCAN": 1.0, "TASK": 1.0, "LAK": 1.0}, {"member": "O", "note": "It takes the site C 2a, beside 4 Si (quasi-cubic). It lowers its site's symmetry to the point group m. Another site or form lies close, and the other methods might prefer it. In HSE06, r²SCAN and LAK a band edge isn't well defined. In TASK other states lie between the host's edges, so the cell's own gap is narrower.", "HSE06": 0.0, "r²SCAN": 0.0, "TASK": 0.0, "LAK": 0.0}, {"member": "Mg", "note": "It takes the site C 2b, beside 4 Si (hexagonal). It lowers its site's symmetry to the point group m. Another site or form lies close, and the other methods might prefer it. In HSE06, r²SCAN, TASK and LAK it has a moment. In r²SCAN, TASK and LAK a band edge isn't well defined. In HSE06 other states lie between the host's edges, so the cell's own gap is narrower.", "HSE06": 0.0, "r²SCAN": 0.0, "TASK": 0.0, "LAK": 0.0}, {"member": "Al", "note": "It takes the site C 2b, beside 4 Si (hexagonal). Another site or form lies close, and the other methods might prefer it. In HSE06, r²SCAN, TASK and LAK it has a moment.", "HSE06": 0.0, "r²SCAN": 0.0, "TASK": 0.0, "LAK": 0.0}, {"member": "P", "note": "It takes the site C 2b, beside 4 Si (hexagonal). Another site or form lies close, and the other methods might prefer it.", "HSE06": 1.0, "r²SCAN": 1.0, "TASK": 1.0, "LAK": 1.0}, {"member": "S", "note": "It takes the site C 2b, beside 4 Si (hexagonal). It lowers its site's symmetry to the point group m. Another site or form lies close, and the other methods might prefer it. In r²SCAN and TASK a band edge isn't well defined. In HSE06 and LAK other states lie between the host's edges, so the cell's own gap is narrower.", "HSE06": 0.0, "r²SCAN": 0.0, "TASK": 0.0, "LAK": 0.0}, {"member": "Ti", "note": "It takes the site C 2a, beside 4 Si (quasi-cubic). It lowers its site's symmetry to the point group m. In HSE06, r²SCAN, TASK and LAK other states lie between the host's edges, so the cell's own gap is narrower.", "HSE06": 0.0, "r²SCAN": 0.0, "TASK": 0.0, "LAK": 0.0}, {"member": "Mn", "note": "It takes the site C 2b, beside 4 Si (hexagonal). It lowers its site's symmetry to the point group m. Another site or form lies close, and the other methods might prefer it. In r²SCAN, TASK and LAK it has a moment. In r²SCAN and LAK a band edge isn't well defined. In TASK other states lie between the host's edges, so the cell's own gap is narrower.", "r²SCAN": 0.0, "TASK": 0.0, "LAK": 0.0}, {"member": "Ga", "note": "It takes the site C 2b, beside 4 Si (hexagonal). Another site or form lies close, and the other methods might prefer it. In HSE06, r²SCAN, TASK and LAK it has a moment.", "HSE06": 0.0, "r²SCAN": 0.0, "TASK": 0.0, "LAK": 0.0}, {"member": "Ge", "note": "It takes the site C 2a, beside 4 Si (quasi-cubic). Another site or form lies close, and the other methods might prefer it. In HSE06, r²SCAN, TASK and LAK a band edge isn't well defined.", "HSE06": 0.0, "r²SCAN": 0.0, "TASK": 0.0, "LAK": 0.0}, {"member": "As", "note": "It takes the site C 2b, beside 4 Si (hexagonal). Another site or form lies close, and the other methods might prefer it. In HSE06, r²SCAN, TASK and LAK its effect on the Fermi level is uncertain.", "HSE06": 1.0, "r²SCAN": 1.0, "TASK": 1.0, "LAK": 1.0}, {"member": "Se", "note": "It takes the site C 2b, beside 4 Si (hexagonal). It lowers its site's symmetry to the point group m. Another site or form lies close, and the other methods might prefer it. In HSE06, r²SCAN, TASK and LAK a band edge isn't well defined.", "HSE06": 0.0, "r²SCAN": 0.0, "TASK": 0.0, "LAK": 0.0}, {"member": "Cd", "note": "It takes the site C 2b, beside 4 Si (hexagonal). In HSE06, r²SCAN, TASK and LAK it has a moment. In HSE06, r²SCAN, TASK and LAK other states lie between the host's edges, so the cell's own gap is narrower.", "HSE06": 0.0, "r²SCAN": 0.0, "TASK": 0.0, "LAK": 0.0}, {"member": "In", "note": "It takes the site C 2b, beside 4 Si (hexagonal). Another site or form lies close, and the other methods might prefer it. In HSE06, r²SCAN, TASK and LAK it has a moment.", "HSE06": 0.0, "r²SCAN": 0.0, "TASK": 0.0, "LAK": 0.0}, {"member": "Sn", "note": "It takes the site C 2b, beside 4 Si (hexagonal). Another site or form lies close, and the other methods might prefer it. In HSE06, r²SCAN, TASK and LAK other states lie between the host's edges, so the cell's own gap is narrower.", "HSE06": 0.0, "r²SCAN": 0.0, "TASK": 0.0, "LAK": 0.0}, {"member": "Sb", "note": "It takes the site C 2b, beside 4 Si (hexagonal). Another site or form lies close, and the other methods might prefer it. In HSE06, r²SCAN, TASK and LAK its effect on the Fermi level is uncertain. In HSE06, r²SCAN, TASK and LAK a band edge isn't well defined.", "HSE06": 1.0, "r²SCAN": 1.0, "TASK": 1.0, "LAK": 1.0}, {"member": "Te", "note": "It takes the site C 2b, beside 4 Si (hexagonal). It lowers its site's symmetry to the point group m. Another site or form lies close, and the other methods might prefer it. In HSE06, r²SCAN, TASK and LAK a band edge isn't well defined.", "HSE06": 0.0, "r²SCAN": 0.0, "TASK": 0.0, "LAK": 0.0}, {"member": "Tl", "note": "It takes the site C 2b, beside 4 Si (hexagonal). Another site or form lies close, and the other methods might prefer it. In HSE06, r²SCAN, TASK and LAK it has a moment.", "HSE06": 0.0, "r²SCAN": 0.0, "TASK": 0.0, "LAK": 0.0}, {"member": "Pb", "note": "It takes the site C 2b, beside 4 Si (hexagonal). Another site or form lies close, and the other methods might prefer it. In HSE06, r²SCAN, TASK and LAK other states lie between the host's edges, so the cell's own gap is narrower.", "HSE06": 0.0, "r²SCAN": 0.0, "TASK": 0.0, "LAK": 0.0}, {"member": "Bi", "note": "It takes the site C 2b, beside 4 Si (hexagonal). Another site or form lies close, and the other methods might prefer it. In LAK its carriers are neither clearly free nor clearly bound. In HSE06 and r²SCAN its effect on the Fermi level is uncertain. In HSE06, r²SCAN, TASK and LAK a band edge isn't well defined.", "HSE06": 1.0, "r²SCAN": 1.0, "TASK": 1.0}], "agreement": {"margin": 0.15, "all methods": {"on_each_member's_sign": {"agree": 5, "disagree": 0, "too_close_to_tell": 16}, "on_each_pair's_order": {"agree": 80, "disagree": 0, "too_close_to_tell": 130}}, "TASK against r²SCAN": {"on_each_member's_sign": {"agree": 5, "disagree": 0, "too_close_to_tell": 16}, "on_each_pair's_order": {"agree": 80, "disagree": 0, "too_close_to_tell": 130}, "mean_difference": 0.0, "mean_absolute_difference_as_percent_of_the_mean_size": 0.0, "mean_absolute_difference_in_changes_between_members_as_percent_of_their_mean_size": 0.0}, "HSE06 against r²SCAN": {"on_each_member's_sign": {"agree": 5, "disagree": 0, "too_close_to_tell": 15}, "on_each_pair's_order": {"agree": 75, "disagree": 0, "too_close_to_tell": 115}, "mean_difference": 0.0, "mean_absolute_difference_as_percent_of_the_mean_size": 0.0, "mean_absolute_difference_in_changes_between_members_as_percent_of_their_mean_size": 0.0}, "LAK against r²SCAN": {"on_each_member's_sign": {"agree": 4, "disagree": 0, "too_close_to_tell": 16}, "on_each_pair's_order": {"agree": 64, "disagree": 0, "too_close_to_tell": 126}, "mean_difference": 0.0, "mean_absolute_difference_as_percent_of_the_mean_size": 0.0, "mean_absolute_difference_in_changes_between_members_as_percent_of_their_mean_size": 0.0}}}, {"quantity": "the gap between the cell's own filled and empty bands, at the undoped lattice, in eV", "methods_and_checks": ["Plane-wave PAW calculations in VASP 6.6.1 (our patched build) of ordered supercells with the undoped lattice, on r²SCAN's structures (with rVV10 in a layered host), with no spin–orbit coupling. Our own script unfolds their bands onto the host's. It's over the k-points that were run, and counts the dopant's own bands. It's negative where they overlap, and isn't given where the carriers are clearly free or a band is partly filled."], "members": [{"member": "Be", "note": "It takes the site C 2a, beside 4 Si (quasi-cubic). Another site or form lies close, and the other methods might prefer it. In HSE06, r²SCAN, TASK and LAK it has a moment. In HSE06, r²SCAN, TASK and LAK a band edge isn't well defined.", "HSE06": 0.775, "r²SCAN": 0.319, "TASK": 0.335, "LAK": 0.4}, {"member": "B", "note": "It takes the site C 2a, beside 4 Si (quasi-cubic). Another site or form lies close, and the other methods might prefer it. In HSE06 it has a moment. In HSE06, r²SCAN, TASK and LAK its carriers are neither clearly free nor clearly bound. In HSE06, r²SCAN, TASK and LAK a band edge isn't well defined."}, {"member": "N", "note": "It takes the site C 2a, beside 4 Si (quasi-cubic). Another site or form lies close, and the other methods might prefer it. In HSE06, r²SCAN, TASK and LAK its effect on the Fermi level is uncertain."}, {"member": "O", "note": "It takes the site C 2a, beside 4 Si (quasi-cubic). It lowers its site's symmetry to the point group m. Another site or form lies close, and the other methods might prefer it. In HSE06, r²SCAN and LAK a band edge isn't well defined. In TASK other states lie between the host's edges, so the cell's own gap is narrower.", "HSE06": 2.022, "r²SCAN": 1.537, "TASK": 1.771, "LAK": 1.851}, {"member": "Mg", "note": "It takes the site C 2b, beside 4 Si (hexagonal). It lowers its site's symmetry to the point group m. Another site or form lies close, and the other methods might prefer it. In HSE06, r²SCAN, TASK and LAK it has a moment. In r²SCAN, TASK and LAK a band edge isn't well defined. In HSE06 other states lie between the host's edges, so the cell's own gap is narrower.", "HSE06": 0.93, "r²SCAN": 0.523, "TASK": 0.605, "LAK": 0.661}, {"member": "Al", "note": "It takes the site C 2b, beside 4 Si (hexagonal). Another site or form lies close, and the other methods might prefer it. In HSE06, r²SCAN, TASK and LAK it has a moment."}, {"member": "P", "note": "It takes the site C 2b, beside 4 Si (hexagonal). Another site or form lies close, and the other methods might prefer it."}, {"member": "S", "note": "It takes the site C 2b, beside 4 Si (hexagonal). It lowers its site's symmetry to the point group m. Another site or form lies close, and the other methods might prefer it. In r²SCAN and TASK a band edge isn't well defined. In HSE06 and LAK other states lie between the host's edges, so the cell's own gap is narrower.", "HSE06": 0.657, "r²SCAN": 0.371, "TASK": 0.571, "LAK": 0.601}, {"member": "Ti", "note": "It takes the site C 2a, beside 4 Si (quasi-cubic). It lowers its site's symmetry to the point group m. In HSE06, r²SCAN, TASK and LAK other states lie between the host's edges, so the cell's own gap is narrower.", "HSE06": 1.305, "r²SCAN": 0.803, "TASK": 0.969, "LAK": 1.005}, {"member": "Mn", "note": "It takes the site C 2b, beside 4 Si (hexagonal). It lowers its site's symmetry to the point group m. Another site or form lies close, and the other methods might prefer it. In r²SCAN, TASK and LAK it has a moment. In r²SCAN and LAK a band edge isn't well defined. In TASK other states lie between the host's edges, so the cell's own gap is narrower.", "r²SCAN": 0.93, "TASK": 0.938, "LAK": 1.109}, {"member": "Ga", "note": "It takes the site C 2b, beside 4 Si (hexagonal). Another site or form lies close, and the other methods might prefer it. In HSE06, r²SCAN, TASK and LAK it has a moment."}, {"member": "Ge", "note": "It takes the site C 2a, beside 4 Si (quasi-cubic). Another site or form lies close, and the other methods might prefer it. In HSE06, r²SCAN, TASK and LAK a band edge isn't well defined.", "HSE06": 2.639, "r²SCAN": 2.136, "TASK": 2.457, "LAK": 2.485}, {"member": "As", "note": "It takes the site C 2b, beside 4 Si (hexagonal). Another site or form lies close, and the other methods might prefer it. In HSE06, r²SCAN, TASK and LAK its effect on the Fermi level is uncertain."}, {"member": "Se", "note": "It takes the site C 2b, beside 4 Si (hexagonal). It lowers its site's symmetry to the point group m. Another site or form lies close, and the other methods might prefer it. In HSE06, r²SCAN, TASK and LAK a band edge isn't well defined.", "HSE06": 0.629, "r²SCAN": 0.347, "TASK": 0.547, "LAK": 0.567}, {"member": "Cd", "note": "It takes the site C 2b, beside 4 Si (hexagonal). In HSE06, r²SCAN, TASK and LAK it has a moment. In HSE06, r²SCAN, TASK and LAK other states lie between the host's edges, so the cell's own gap is narrower.", "HSE06": 0.683, "r²SCAN": 0.298, "TASK": 0.428, "LAK": 0.519}, {"member": "In", "note": "It takes the site C 2b, beside 4 Si (hexagonal). Another site or form lies close, and the other methods might prefer it. In HSE06, r²SCAN, TASK and LAK it has a moment."}, {"member": "Sn", "note": "It takes the site C 2b, beside 4 Si (hexagonal). Another site or form lies close, and the other methods might prefer it. In HSE06, r²SCAN, TASK and LAK other states lie between the host's edges, so the cell's own gap is narrower.", "HSE06": 1.947, "r²SCAN": 1.46, "TASK": 1.683, "LAK": 1.735}, {"member": "Sb", "note": "It takes the site C 2b, beside 4 Si (hexagonal). Another site or form lies close, and the other methods might prefer it. In HSE06, r²SCAN, TASK and LAK its effect on the Fermi level is uncertain. In HSE06, r²SCAN, TASK and LAK a band edge isn't well defined."}, {"member": "Te", "note": "It takes the site C 2b, beside 4 Si (hexagonal). It lowers its site's symmetry to the point group m. Another site or form lies close, and the other methods might prefer it. In HSE06, r²SCAN, TASK and LAK a band edge isn't well defined.", "HSE06": 0.591, "r²SCAN": 0.316, "TASK": 0.507, "LAK": 0.517}, {"member": "Tl", "note": "It takes the site C 2b, beside 4 Si (hexagonal). Another site or form lies close, and the other methods might prefer it. In HSE06, r²SCAN, TASK and LAK it has a moment."}, {"member": "Pb", "note": "It takes the site C 2b, beside 4 Si (hexagonal). Another site or form lies close, and the other methods might prefer it. In HSE06, r²SCAN, TASK and LAK other states lie between the host's edges, so the cell's own gap is narrower.", "HSE06": 1.735, "r²SCAN": 1.265, "TASK": 1.476, "LAK": 1.5}, {"member": "Bi", "note": "It takes the site C 2b, beside 4 Si (hexagonal). Another site or form lies close, and the other methods might prefer it. In LAK its carriers are neither clearly free nor clearly bound. In HSE06 and r²SCAN its effect on the Fermi level is uncertain. In HSE06, r²SCAN, TASK and LAK a band edge isn't well defined."}], "agreement": {"margin": 0.01, "all methods": {"on_each_member's_sign": {"agree": 12, "disagree": 0}, "on_each_pair's_order": {"agree": 58, "disagree": 8}}, "TASK against r²SCAN": {"on_each_member's_sign": {"agree": 12, "disagree": 0}, "on_each_pair's_order": {"agree": 63, "disagree": 2, "too_close_to_tell": 1}, "mean_difference": 0.165, "mean_absolute_difference_as_percent_of_the_mean_size": 19.2, "mean_absolute_difference_in_changes_between_members_as_percent_of_their_mean_size": 15.1}, "LAK against r²SCAN": {"on_each_member's_sign": {"agree": 12, "disagree": 0}, "on_each_pair's_order": {"agree": 63, "disagree": 1, "too_close_to_tell": 2}, "mean_difference": 0.22, "mean_absolute_difference_as_percent_of_the_mean_size": 25.7, "mean_absolute_difference_in_changes_between_members_as_percent_of_their_mean_size": 11.9}, "HSE06 against r²SCAN": {"on_each_member's_sign": {"agree": 11, "disagree": 0}, "on_each_pair's_order": {"agree": 49, "disagree": 5, "too_close_to_tell": 1}, "mean_difference": 0.413, "mean_absolute_difference_as_percent_of_the_mean_size": 48.4, "mean_absolute_difference_in_changes_between_members_as_percent_of_their_mean_size": 14.6}}}, {"quantity": "the change in the gap between the host's band edges, at the undoped lattice, in eV", "methods_and_checks": ["Plane-wave PAW calculations in VASP 6.6.1 (our patched build) of ordered supercells with the undoped lattice, on r²SCAN's structures (with rVV10 in a layered host), with no spin–orbit coupling. Our own script unfolds their bands onto the host's. None of these functionals has the carriers' dynamical screening, which narrows a real doped crystal's gap, and only the hybrid has part of their exchange. The gap's narrowing by carriers missed our check: for Si in β-Ga₂O₃ and Zn in GaAs, HSE06 gave only about 12% of that inferred from measurements, and the meta-GGAs about 5%. For 11 isovalent dopants in tetrahedral hosts and In₂O₃, HSE06's change of gap, with the lattice free, always had the measured sign, and a median error of 0.02 eV, or 18% (15 to 34% in the meta-GGAs). It missed our check on the differences between one host's dopants. The array's shape matters. For 147 dopants in two shapes of cell, scaled to one concentration, r²SCAN's change of gap differed by a median of 0.012 eV (28% of it), and for one in ten by over 0.04 eV, or more than its own size. The edges are the host's own, at Γ and at M, and each is the mean of any states that the dopant splits, at one k-point of the cell. Its own states, a split-off one or another valley may lie further into the gap."], "members": [{"member": "Be", "note": "It takes the site C 2a, beside 4 Si (quasi-cubic). Another site or form lies close, and the other methods might prefer it. In HSE06, r²SCAN, TASK and LAK it has a moment. In HSE06, r²SCAN, TASK and LAK a band edge isn't well defined."}, {"member": "B", "note": "It takes the site C 2a, beside 4 Si (quasi-cubic). Another site or form lies close, and the other methods might prefer it. In HSE06 it has a moment. In HSE06, r²SCAN, TASK and LAK its carriers are neither clearly free nor clearly bound. In HSE06, r²SCAN, TASK and LAK a band edge isn't well defined."}, {"member": "N", "note": "It takes the site C 2a, beside 4 Si (quasi-cubic). Another site or form lies close, and the other methods might prefer it. In HSE06, r²SCAN, TASK and LAK its effect on the Fermi level is uncertain.", "HSE06": -0.075, "r²SCAN": -0.056, "TASK": -0.064, "LAK": -0.067}, {"member": "O", "note": "It takes the site C 2a, beside 4 Si (quasi-cubic). It lowers its site's symmetry to the point group m. Another site or form lies close, and the other methods might prefer it. In HSE06, r²SCAN and LAK a band edge isn't well defined. In TASK other states lie between the host's edges, so the cell's own gap is narrower.", "TASK": 0.075}, {"member": "Mg", "note": "It takes the site C 2b, beside 4 Si (hexagonal). It lowers its site's symmetry to the point group m. Another site or form lies close, and the other methods might prefer it. In HSE06, r²SCAN, TASK and LAK it has a moment. In r²SCAN, TASK and LAK a band edge isn't well defined. In HSE06 other states lie between the host's edges, so the cell's own gap is narrower.", "HSE06": 0.186}, {"member": "Al", "note": "It takes the site C 2b, beside 4 Si (hexagonal). Another site or form lies close, and the other methods might prefer it. In HSE06, r²SCAN, TASK and LAK it has a moment.", "HSE06": 0.114, "r²SCAN": 0.113, "TASK": 0.108, "LAK": 0.095}, {"member": "P", "note": "It takes the site C 2b, beside 4 Si (hexagonal). Another site or form lies close, and the other methods might prefer it.", "HSE06": -0.097, "r²SCAN": -0.078, "TASK": -0.101, "LAK": -0.101}, {"member": "S", "note": "It takes the site C 2b, beside 4 Si (hexagonal). It lowers its site's symmetry to the point group m. Another site or form lies close, and the other methods might prefer it. In r²SCAN and TASK a band edge isn't well defined. In HSE06 and LAK other states lie between the host's edges, so the cell's own gap is narrower.", "HSE06": -0.015, "LAK": -0.025}, {"member": "Ti", "note": "It takes the site C 2a, beside 4 Si (quasi-cubic). It lowers its site's symmetry to the point group m. In HSE06, r²SCAN, TASK and LAK other states lie between the host's edges, so the cell's own gap is narrower.", "HSE06": 0.157, "r²SCAN": 0.151, "TASK": 0.152, "LAK": 0.129}, {"member": "Mn", "note": "It takes the site C 2b, beside 4 Si (hexagonal). It lowers its site's symmetry to the point group m. Another site or form lies close, and the other methods might prefer it. In r²SCAN, TASK and LAK it has a moment. In r²SCAN and LAK a band edge isn't well defined. In TASK other states lie between the host's edges, so the cell's own gap is narrower.", "TASK": -0.003}, {"member": "Ga", "note": "It takes the site C 2b, beside 4 Si (hexagonal). Another site or form lies close, and the other methods might prefer it. In HSE06, r²SCAN, TASK and LAK it has a moment.", "HSE06": 0.127, "r²SCAN": 0.127, "TASK": 0.127, "LAK": 0.114}, {"member": "Ge", "note": "It takes the site C 2a, beside 4 Si (quasi-cubic). Another site or form lies close, and the other methods might prefer it. In HSE06, r²SCAN, TASK and LAK a band edge isn't well defined."}, {"member": "As", "note": "It takes the site C 2b, beside 4 Si (hexagonal). Another site or form lies close, and the other methods might prefer it. In HSE06, r²SCAN, TASK and LAK its effect on the Fermi level is uncertain.", "HSE06": -0.129, "r²SCAN": -0.107, "TASK": -0.131, "LAK": -0.136}, {"member": "Se", "note": "It takes the site C 2b, beside 4 Si (hexagonal). It lowers its site's symmetry to the point group m. Another site or form lies close, and the other methods might prefer it. In HSE06, r²SCAN, TASK and LAK a band edge isn't well defined."}, {"member": "Cd", "note": "It takes the site C 2b, beside 4 Si (hexagonal). In HSE06, r²SCAN, TASK and LAK it has a moment. In HSE06, r²SCAN, TASK and LAK other states lie between the host's edges, so the cell's own gap is narrower.", "HSE06": 0.157, "r²SCAN": 0.158, "TASK": 0.154, "LAK": 0.134}, {"member": "In", "note": "It takes the site C 2b, beside 4 Si (hexagonal). Another site or form lies close, and the other methods might prefer it. In HSE06, r²SCAN, TASK and LAK it has a moment.", "HSE06": 0.123, "r²SCAN": 0.123, "TASK": 0.118, "LAK": 0.1}, {"member": "Sn", "note": "It takes the site C 2b, beside 4 Si (hexagonal). Another site or form lies close, and the other methods might prefer it. In HSE06, r²SCAN, TASK and LAK other states lie between the host's edges, so the cell's own gap is narrower.", "HSE06": 0.108, "r²SCAN": 0.106, "TASK": 0.1, "LAK": 0.086}, {"member": "Sb", "note": "It takes the site C 2b, beside 4 Si (hexagonal). Another site or form lies close, and the other methods might prefer it. In HSE06, r²SCAN, TASK and LAK its effect on the Fermi level is uncertain. In HSE06, r²SCAN, TASK and LAK a band edge isn't well defined."}, {"member": "Te", "note": "It takes the site C 2b, beside 4 Si (hexagonal). It lowers its site's symmetry to the point group m. Another site or form lies close, and the other methods might prefer it. In HSE06, r²SCAN, TASK and LAK a band edge isn't well defined."}, {"member": "Tl", "note": "It takes the site C 2b, beside 4 Si (hexagonal). Another site or form lies close, and the other methods might prefer it. In HSE06, r²SCAN, TASK and LAK it has a moment.", "HSE06": 0.13, "r²SCAN": 0.13, "TASK": 0.125, "LAK": 0.107}, {"member": "Pb", "note": "It takes the site C 2b, beside 4 Si (hexagonal). Another site or form lies close, and the other methods might prefer it. In HSE06, r²SCAN, TASK and LAK other states lie between the host's edges, so the cell's own gap is narrower.", "HSE06": 0.108, "r²SCAN": 0.107, "TASK": 0.1, "LAK": 0.087}, {"member": "Bi", "note": "It takes the site C 2b, beside 4 Si (hexagonal). Another site or form lies close, and the other methods might prefer it. In LAK its carriers are neither clearly free nor clearly bound. In HSE06 and r²SCAN its effect on the Fermi level is uncertain. In HSE06, r²SCAN, TASK and LAK a band edge isn't well defined."}], "agreement": {"margin": 0.01, "all methods": {"on_each_member's_sign": {"agree": 12, "disagree": 0}, "on_each_pair's_order": {"agree": 58, "disagree": 0, "too_close_to_tell": 8}}, "TASK against HSE06": {"on_each_member's_sign": {"agree": 11, "disagree": 0}, "on_each_pair's_order": {"agree": 47, "disagree": 0, "too_close_to_tell": 8}, "mean_difference": -0.00318, "mean_absolute_difference_as_percent_of_the_mean_size": 4.3, "mean_absolute_difference_in_changes_between_members_as_percent_of_their_mean_size": 4.6}, "LAK against HSE06": {"on_each_member's_sign": {"agree": 12, "disagree": 0}, "on_each_pair's_order": {"agree": 58, "disagree": 0, "too_close_to_tell": 8}, "mean_difference": -0.0154, "mean_absolute_difference_as_percent_of_the_mean_size": 15.0, "mean_absolute_difference_in_changes_between_members_as_percent_of_their_mean_size": 10.1}, "r²SCAN against HSE06": {"on_each_member's_sign": {"agree": 11, "disagree": 0}, "on_each_pair's_order": {"agree": 47, "disagree": 0, "too_close_to_tell": 8}, "mean_difference": 0.00464, "mean_absolute_difference_as_percent_of_the_mean_size": 5.4, "mean_absolute_difference_in_changes_between_members_as_percent_of_their_mean_size": 9.2}}}, {"quantity": "the change in the gap once the lattice is free, in eV", "methods_and_checks": ["Plane-wave PAW calculations in VASP 6.6.1 (our patched build) of ordered supercells with the undoped lattice, on r²SCAN's structures (with rVV10 in a layered host), with no spin–orbit coupling. Our own script unfolds their bands onto the host's. None of these functionals has the carriers' dynamical screening, which narrows a real doped crystal's gap, and only the hybrid has part of their exchange. The gap's narrowing by carriers missed our check: for Si in β-Ga₂O₃ and Zn in GaAs, HSE06 gave only about 12% of that inferred from measurements, and the meta-GGAs about 5%. For 11 isovalent dopants in tetrahedral hosts and In₂O₃, HSE06's change of gap, with the lattice free, always had the measured sign, and a median error of 0.02 eV, or 18% (15 to 34% in the meta-GGAs). It missed our check on the differences between one host's dopants. The array's shape matters. For 147 dopants in two shapes of cell, scaled to one concentration, r²SCAN's change of gap differed by a median of 0.012 eV (28% of it), and for one in ten by over 0.04 eV, or more than its own size. The edges are the host's own, at Γ and at M, and each is the mean of any states that the dopant splits, at one k-point of the cell. Its own states, a split-off one or another valley may lie further into the gap. To that is added the undoped host's change of gap, in r²SCAN, under the strain that would free the doped cell."], "members": [{"member": "Be", "note": "It takes the site C 2a, beside 4 Si (quasi-cubic). Another site or form lies close, and the other methods might prefer it. In HSE06, r²SCAN, TASK and LAK it has a moment. In HSE06, r²SCAN, TASK and LAK a band edge isn't well defined."}, {"member": "B", "note": "It takes the site C 2a, beside 4 Si (quasi-cubic). Another site or form lies close, and the other methods might prefer it. In HSE06 it has a moment. In HSE06, r²SCAN, TASK and LAK its carriers are neither clearly free nor clearly bound. In HSE06, r²SCAN, TASK and LAK a band edge isn't well defined."}, {"member": "N", "note": "It takes the site C 2a, beside 4 Si (quasi-cubic). Another site or form lies close, and the other methods might prefer it. In HSE06, r²SCAN, TASK and LAK its effect on the Fermi level is uncertain.", "HSE06": -0.076, "r²SCAN": -0.057, "TASK": -0.065, "LAK": -0.068}, {"member": "O", "note": "It takes the site C 2a, beside 4 Si (quasi-cubic). It lowers its site's symmetry to the point group m. Another site or form lies close, and the other methods might prefer it. In HSE06, r²SCAN and LAK a band edge isn't well defined. In TASK other states lie between the host's edges, so the cell's own gap is narrower.", "TASK": 0.068}, {"member": "Mg", "note": "It takes the site C 2b, beside 4 Si (hexagonal). It lowers its site's symmetry to the point group m. Another site or form lies close, and the other methods might prefer it. In HSE06, r²SCAN, TASK and LAK it has a moment. In r²SCAN, TASK and LAK a band edge isn't well defined. In HSE06 other states lie between the host's edges, so the cell's own gap is narrower.", "HSE06": 0.177}, {"member": "Al", "note": "It takes the site C 2b, beside 4 Si (hexagonal). Another site or form lies close, and the other methods might prefer it. In HSE06, r²SCAN, TASK and LAK it has a moment.", "HSE06": 0.097, "r²SCAN": 0.096, "TASK": 0.091, "LAK": 0.078}, {"member": "P", "note": "It takes the site C 2b, beside 4 Si (hexagonal). Another site or form lies close, and the other methods might prefer it.", "HSE06": -0.103, "r²SCAN": -0.083, "TASK": -0.106, "LAK": -0.106}, {"member": "S", "note": "It takes the site C 2b, beside 4 Si (hexagonal). It lowers its site's symmetry to the point group m. Another site or form lies close, and the other methods might prefer it. In r²SCAN and TASK a band edge isn't well defined. In HSE06 and LAK other states lie between the host's edges, so the cell's own gap is narrower.", "HSE06": -0.018, "LAK": -0.028}, {"member": "Ti", "note": "It takes the site C 2a, beside 4 Si (quasi-cubic). It lowers its site's symmetry to the point group m. In HSE06, r²SCAN, TASK and LAK other states lie between the host's edges, so the cell's own gap is narrower.", "HSE06": 0.135, "r²SCAN": 0.128, "TASK": 0.129, "LAK": 0.106}, {"member": "Mn", "note": "It takes the site C 2b, beside 4 Si (hexagonal). It lowers its site's symmetry to the point group m. Another site or form lies close, and the other methods might prefer it. In r²SCAN, TASK and LAK it has a moment. In r²SCAN and LAK a band edge isn't well defined. In TASK other states lie between the host's edges, so the cell's own gap is narrower.", "TASK": -0.02}, {"member": "Ga", "note": "It takes the site C 2b, beside 4 Si (hexagonal). Another site or form lies close, and the other methods might prefer it. In HSE06, r²SCAN, TASK and LAK it has a moment.", "HSE06": 0.112, "r²SCAN": 0.112, "TASK": 0.111, "LAK": 0.099}, {"member": "Ge", "note": "It takes the site C 2a, beside 4 Si (quasi-cubic). Another site or form lies close, and the other methods might prefer it. In HSE06, r²SCAN, TASK and LAK a band edge isn't well defined."}, {"member": "As", "note": "It takes the site C 2b, beside 4 Si (hexagonal). Another site or form lies close, and the other methods might prefer it. In HSE06, r²SCAN, TASK and LAK its effect on the Fermi level is uncertain.", "HSE06": -0.135, "r²SCAN": -0.113, "TASK": -0.137, "LAK": -0.142}, {"member": "Se", "note": "It takes the site C 2b, beside 4 Si (hexagonal). It lowers its site's symmetry to the point group m. Another site or form lies close, and the other methods might prefer it. In HSE06, r²SCAN, TASK and LAK a band edge isn't well defined."}, {"member": "Cd", "note": "It takes the site C 2b, beside 4 Si (hexagonal). In HSE06, r²SCAN, TASK and LAK it has a moment. In HSE06, r²SCAN, TASK and LAK other states lie between the host's edges, so the cell's own gap is narrower.", "HSE06": 0.133, "r²SCAN": 0.134, "TASK": 0.13, "LAK": 0.11}, {"member": "In", "note": "It takes the site C 2b, beside 4 Si (hexagonal). Another site or form lies close, and the other methods might prefer it. In HSE06, r²SCAN, TASK and LAK it has a moment.", "HSE06": 0.104, "r²SCAN": 0.105, "TASK": 0.099, "LAK": 0.081}, {"member": "Sn", "note": "It takes the site C 2b, beside 4 Si (hexagonal). Another site or form lies close, and the other methods might prefer it. In HSE06, r²SCAN, TASK and LAK other states lie between the host's edges, so the cell's own gap is narrower.", "HSE06": 0.098, "r²SCAN": 0.096, "TASK": 0.09, "LAK": 0.076}, {"member": "Sb", "note": "It takes the site C 2b, beside 4 Si (hexagonal). Another site or form lies close, and the other methods might prefer it. In HSE06, r²SCAN, TASK and LAK its effect on the Fermi level is uncertain. In HSE06, r²SCAN, TASK and LAK a band edge isn't well defined."}, {"member": "Te", "note": "It takes the site C 2b, beside 4 Si (hexagonal). It lowers its site's symmetry to the point group m. Another site or form lies close, and the other methods might prefer it. In HSE06, r²SCAN, TASK and LAK a band edge isn't well defined."}, {"member": "Tl", "note": "It takes the site C 2b, beside 4 Si (hexagonal). Another site or form lies close, and the other methods might prefer it. In HSE06, r²SCAN, TASK and LAK it has a moment.", "HSE06": 0.111, "r²SCAN": 0.112, "TASK": 0.106, "LAK": 0.088}, {"member": "Pb", "note": "It takes the site C 2b, beside 4 Si (hexagonal). Another site or form lies close, and the other methods might prefer it. In HSE06, r²SCAN, TASK and LAK other states lie between the host's edges, so the cell's own gap is narrower.", "HSE06": 0.098, "r²SCAN": 0.097, "TASK": 0.09, "LAK": 0.077}, {"member": "Bi", "note": "It takes the site C 2b, beside 4 Si (hexagonal). Another site or form lies close, and the other methods might prefer it. In LAK its carriers are neither clearly free nor clearly bound. In HSE06 and r²SCAN its effect on the Fermi level is uncertain. In HSE06, r²SCAN, TASK and LAK a band edge isn't well defined."}], "agreement": {"margin": 0.01, "all methods": {"on_each_member's_sign": {"agree": 12, "disagree": 0}, "on_each_pair's_order": {"agree": 54, "disagree": 0, "too_close_to_tell": 12}}, "TASK against HSE06": {"on_each_member's_sign": {"agree": 11, "disagree": 0}, "on_each_pair's_order": {"agree": 45, "disagree": 0, "too_close_to_tell": 10}, "mean_difference": -0.00327, "mean_absolute_difference_as_percent_of_the_mean_size": 4.8, "mean_absolute_difference_in_changes_between_members_as_percent_of_their_mean_size": 4.9}, "LAK against HSE06": {"on_each_member's_sign": {"agree": 12, "disagree": 0}, "on_each_pair's_order": {"agree": 54, "disagree": 0, "too_close_to_tell": 12}, "mean_difference": -0.0154, "mean_absolute_difference_as_percent_of_the_mean_size": 16.5, "mean_absolute_difference_in_changes_between_members_as_percent_of_their_mean_size": 11.2}, "r²SCAN against HSE06": {"on_each_member's_sign": {"agree": 11, "disagree": 0}, "on_each_pair's_order": {"agree": 45, "disagree": 0, "too_close_to_tell": 10}, "mean_difference": 0.00482, "mean_absolute_difference_as_percent_of_the_mean_size": 6.2, "mean_absolute_difference_in_changes_between_members_as_percent_of_their_mean_size": 10.3}}}, {"quantity": "the lattice's mean linear strain over the dopants' density, in Å³", "methods_and_checks": ["r²SCAN in VASP 6.6.1 (our patched build): the stress of an ordered supercell, relaxed at the undoped lattice, over the host's stiffness. Against measured lattices, for 17 dopants in Si, Ge, diamond, GaAs, GaSb and two oxides, the median error in the strain over the dopants' density was 0.25 Å³, or 9%, with every sign right, which passed our check. In those oxides, Nb's in SrTiO₃ was 1% too large, and Sn's in In₂O₃ 37% too small. It has no layered host."], "members": [{"member": "Be", "note": "It takes the site C 2a, beside 4 Si (quasi-cubic). Another site or form lies close, and the other methods might prefer it. In HSE06, r²SCAN, TASK and LAK it has a moment. In HSE06, r²SCAN, TASK and LAK a band edge isn't well defined.", "r²SCAN": 3.14}, {"member": "B", "note": "It takes the site C 2a, beside 4 Si (quasi-cubic). Another site or form lies close, and the other methods might prefer it. In HSE06 it has a moment. In HSE06, r²SCAN, TASK and LAK its carriers are neither clearly free nor clearly bound. In HSE06, r²SCAN, TASK and LAK a band edge isn't well defined.", "r²SCAN": 1.62}, {"member": "N", "note": "It takes the site C 2a, beside 4 Si (quasi-cubic). Another site or form lies close, and the other methods might prefer it. In HSE06, r²SCAN, TASK and LAK its effect on the Fermi level is uncertain.", "r²SCAN": -0.68}, {"member": "O", "note": "It takes the site C 2a, beside 4 Si (quasi-cubic). It lowers its site's symmetry to the point group m. Another site or form lies close, and the other methods might prefer it. In HSE06, r²SCAN and LAK a band edge isn't well defined. In TASK other states lie between the host's edges, so the cell's own gap is narrower.", "r²SCAN": 0.94}, {"member": "Mg", "note": "It takes the site C 2b, beside 4 Si (hexagonal). It lowers its site's symmetry to the point group m. Another site or form lies close, and the other methods might prefer it. In HSE06, r²SCAN, TASK and LAK it has a moment. In r²SCAN, TASK and LAK a band edge isn't well defined. In HSE06 other states lie between the host's edges, so the cell's own gap is narrower.", "r²SCAN": 5.11}, {"member": "Al", "note": "It takes the site C 2b, beside 4 Si (hexagonal). Another site or form lies close, and the other methods might prefer it. In HSE06, r²SCAN, TASK and LAK it has a moment.", "r²SCAN": 6.27}, {"member": "P", "note": "It takes the site C 2b, beside 4 Si (hexagonal). Another site or form lies close, and the other methods might prefer it.", "r²SCAN": 4.14}, {"member": "S", "note": "It takes the site C 2b, beside 4 Si (hexagonal). It lowers its site's symmetry to the point group m. Another site or form lies close, and the other methods might prefer it. In r²SCAN and TASK a band edge isn't well defined. In HSE06 and LAK other states lie between the host's edges, so the cell's own gap is narrower.", "r²SCAN": 3.75}, {"member": "Ti", "note": "It takes the site C 2a, beside 4 Si (quasi-cubic). It lowers its site's symmetry to the point group m. In HSE06, r²SCAN, TASK and LAK other states lie between the host's edges, so the cell's own gap is narrower.", "r²SCAN": 4.6}, {"member": "Mn", "note": "It takes the site C 2b, beside 4 Si (hexagonal). It lowers its site's symmetry to the point group m. Another site or form lies close, and the other methods might prefer it. In r²SCAN, TASK and LAK it has a moment. In r²SCAN and LAK a band edge isn't well defined. In TASK other states lie between the host's edges, so the cell's own gap is narrower.", "r²SCAN": 2.4}, {"member": "Ga", "note": "It takes the site C 2b, beside 4 Si (hexagonal). Another site or form lies close, and the other methods might prefer it. In HSE06, r²SCAN, TASK and LAK it has a moment.", "r²SCAN": 5.64}, {"member": "Ge", "note": "It takes the site C 2a, beside 4 Si (quasi-cubic). Another site or form lies close, and the other methods might prefer it. In HSE06, r²SCAN, TASK and LAK a band edge isn't well defined.", "r²SCAN": 5.59}, {"member": "As", "note": "It takes the site C 2b, beside 4 Si (hexagonal). Another site or form lies close, and the other methods might prefer it. In HSE06, r²SCAN, TASK and LAK its effect on the Fermi level is uncertain.", "r²SCAN": 5.18}, {"member": "Se", "note": "It takes the site C 2b, beside 4 Si (hexagonal). It lowers its site's symmetry to the point group m. Another site or form lies close, and the other methods might prefer it. In HSE06, r²SCAN, TASK and LAK a band edge isn't well defined.", "r²SCAN": 4.99}, {"member": "Cd", "note": "It takes the site C 2b, beside 4 Si (hexagonal). In HSE06, r²SCAN, TASK and LAK it has a moment. In HSE06, r²SCAN, TASK and LAK other states lie between the host's edges, so the cell's own gap is narrower.", "r²SCAN": 6.81}, {"member": "In", "note": "It takes the site C 2b, beside 4 Si (hexagonal). Another site or form lies close, and the other methods might prefer it. In HSE06, r²SCAN, TASK and LAK it has a moment.", "r²SCAN": 7.6}, {"member": "Sn", "note": "It takes the site C 2b, beside 4 Si (hexagonal). Another site or form lies close, and the other methods might prefer it. In HSE06, r²SCAN, TASK and LAK other states lie between the host's edges, so the cell's own gap is narrower.", "r²SCAN": 8.01}, {"member": "Sb", "note": "It takes the site C 2b, beside 4 Si (hexagonal). Another site or form lies close, and the other methods might prefer it. In HSE06, r²SCAN, TASK and LAK its effect on the Fermi level is uncertain. In HSE06, r²SCAN, TASK and LAK a band edge isn't well defined.", "r²SCAN": 7.7}, {"member": "Te", "note": "It takes the site C 2b, beside 4 Si (hexagonal). It lowers its site's symmetry to the point group m. Another site or form lies close, and the other methods might prefer it. In HSE06, r²SCAN, TASK and LAK a band edge isn't well defined.", "r²SCAN": 7.29}, {"member": "Tl", "note": "It takes the site C 2b, beside 4 Si (hexagonal). Another site or form lies close, and the other methods might prefer it. In HSE06, r²SCAN, TASK and LAK it has a moment.", "r²SCAN": 7.82}, {"member": "Pb", "note": "It takes the site C 2b, beside 4 Si (hexagonal). Another site or form lies close, and the other methods might prefer it. In HSE06, r²SCAN, TASK and LAK other states lie between the host's edges, so the cell's own gap is narrower.", "r²SCAN": 8.48}, {"member": "Bi", "note": "It takes the site C 2b, beside 4 Si (hexagonal). Another site or form lies close, and the other methods might prefer it. In LAK its carriers are neither clearly free nor clearly bound. In HSE06 and r²SCAN its effect on the Fermi level is uncertain. In HSE06, r²SCAN, TASK and LAK a band edge isn't well defined.", "r²SCAN": 8.38}]}, {"quantity": "the Fermi level's depth into the conduction band, in eV", "methods_and_checks": ["Plane-wave PAW calculations in VASP 6.6.1 (our patched build) of ordered supercells with the undoped lattice, on r²SCAN's structures (with rVV10 in a layered host), with no spin–orbit coupling. Our own script unfolds their bands onto the host's. The rise of the absorption edge, or of the Fermi level over the valence edge, missed our check: for 10 donors in oxides and GaN, HSE06's was always above the measured one, by a median of 0.24 eV, or 82%, and the meta-GGAs' by 0.23 to 0.29 eV. It had the right order in 39 of the 41 pairs of one lab's samples that differ by over 0.05 eV. Between two shapes of cell, for 120 donors and acceptors in r²SCAN, the dopant's effect on the Fermi level differed by a median of 0.006 eV (2% of its depth), and for one in ten by over 0.04 eV (9%). Its effect on the mass differed by under 4% of the mass for nine in ten."], "members": [{"member": "N", "note": "It takes the site C 2a, beside 4 Si (quasi-cubic). Another site or form lies close, and the other methods might prefer it. In HSE06, r²SCAN, TASK and LAK its effect on the Fermi level is uncertain.", "HSE06": 0.29, "r²SCAN": 0.29, "TASK": 0.333, "LAK": 0.284}, {"member": "P", "note": "It takes the site C 2b, beside 4 Si (hexagonal). Another site or form lies close, and the other methods might prefer it.", "HSE06": 0.302, "r²SCAN": 0.301, "TASK": 0.35, "LAK": 0.297}, {"member": "As", "note": "It takes the site C 2b, beside 4 Si (hexagonal). Another site or form lies close, and the other methods might prefer it. In HSE06, r²SCAN, TASK and LAK its effect on the Fermi level is uncertain.", "HSE06": 0.303, "r²SCAN": 0.302, "TASK": 0.35, "LAK": 0.297}, {"member": "Sb", "note": "It takes the site C 2b, beside 4 Si (hexagonal). Another site or form lies close, and the other methods might prefer it. In HSE06, r²SCAN, TASK and LAK its effect on the Fermi level is uncertain. In HSE06, r²SCAN, TASK and LAK a band edge isn't well defined.", "HSE06": 0.304, "r²SCAN": 0.301, "TASK": 0.347, "LAK": 0.293}, {"member": "Bi", "note": "It takes the site C 2b, beside 4 Si (hexagonal). Another site or form lies close, and the other methods might prefer it. In LAK its carriers are neither clearly free nor clearly bound. In HSE06 and r²SCAN its effect on the Fermi level is uncertain. In HSE06, r²SCAN, TASK and LAK a band edge isn't well defined.", "HSE06": 0.297, "r²SCAN": 0.294}], "agreement": {"margin": 0.03, "all methods": {"on_each_member's_sign": {"agree": 5, "disagree": 0}, "on_each_pair's_order": {"agree": 0, "disagree": 0, "too_close_to_tell": 10}}, "r²SCAN against HSE06": {"on_each_member's_sign": {"agree": 5, "disagree": 0}, "on_each_pair's_order": {"agree": 0, "disagree": 0, "too_close_to_tell": 10}, "mean_difference": -0.0016, "mean_absolute_difference_as_percent_of_the_mean_size": 0.5, "mean_absolute_difference_in_changes_between_members_as_percent_of_their_mean_size": null}, "TASK against HSE06": {"on_each_member's_sign": {"agree": 4, "disagree": 0}, "on_each_pair's_order": {"agree": 0, "disagree": 0, "too_close_to_tell": 6}, "mean_difference": 0.0452, "mean_absolute_difference_as_percent_of_the_mean_size": 15.1, "mean_absolute_difference_in_changes_between_members_as_percent_of_their_mean_size": null}, "LAK against HSE06": {"on_each_member's_sign": {"agree": 4, "disagree": 0}, "on_each_pair's_order": {"agree": 0, "disagree": 0, "too_close_to_tell": 6}, "mean_difference": -0.007, "mean_absolute_difference_as_percent_of_the_mean_size": 2.3, "mean_absolute_difference_in_changes_between_members_as_percent_of_their_mean_size": null}}}, {"quantity": "the electrons' optical mass, in free electron masses", "methods_and_checks": ["Plane-wave PAW calculations in VASP 6.6.1 (our patched build) of ordered supercells with the undoped lattice, on r²SCAN's structures (with rVV10 in a layered host), with no spin–orbit coupling. Our own script unfolds their bands onto the host's. The masses missed our check against measured plasma energies: for 10 pairs of host and dopant, HSE06's median error was 32%, and the meta-GGAs' 19 to 34%. In HSE06, Mo in In₂O₃ got no mass, and counts as a miss. P in Ge was within 1%, Sn in In₂O₃ about 10% too light, C in GaAs 45% too heavy, and Nb in SrTiO₃ 65% too light. Two labs' masses for Al in ZnO themselves differ by a factor of 1.8. Between two shapes of cell, for 120 donors and acceptors in r²SCAN, the dopant's effect on the Fermi level differed by a median of 0.006 eV (2% of its depth), and for one in ten by over 0.04 eV (9%). Its effect on the mass differed by under 4% of the mass for nine in ten."], "members": [{"member": "N", "note": "It takes the site C 2a, beside 4 Si (quasi-cubic). Another site or form lies close, and the other methods might prefer it. In HSE06, r²SCAN, TASK and LAK its effect on the Fermi level is uncertain.", "HSE06": 0.408, "r²SCAN": 0.421, "TASK": 0.403, "LAK": 0.434}, {"member": "P", "note": "It takes the site C 2b, beside 4 Si (hexagonal). Another site or form lies close, and the other methods might prefer it.", "HSE06": 0.409, "r²SCAN": 0.42, "TASK": 0.4, "LAK": 0.433}, {"member": "As", "note": "It takes the site C 2b, beside 4 Si (hexagonal). Another site or form lies close, and the other methods might prefer it. In HSE06, r²SCAN, TASK and LAK its effect on the Fermi level is uncertain.", "HSE06": 0.408, "r²SCAN": 0.42, "TASK": 0.399, "LAK": 0.433}, {"member": "Sb", "note": "It takes the site C 2b, beside 4 Si (hexagonal). Another site or form lies close, and the other methods might prefer it. In HSE06, r²SCAN, TASK and LAK its effect on the Fermi level is uncertain. In HSE06, r²SCAN, TASK and LAK a band edge isn't well defined.", "HSE06": 0.414, "r²SCAN": 0.426, "TASK": 0.407, "LAK": 0.452}, {"member": "Bi", "note": "It takes the site C 2b, beside 4 Si (hexagonal). Another site or form lies close, and the other methods might prefer it. In LAK its carriers are neither clearly free nor clearly bound. In HSE06 and r²SCAN its effect on the Fermi level is uncertain. In HSE06, r²SCAN, TASK and LAK a band edge isn't well defined.", "HSE06": 0.431, "r²SCAN": 0.443}], "agreement": {"margin": 0.03, "all methods": {"on_each_member's_sign": {"agree": 5, "disagree": 0}, "on_each_pair's_order": {"agree": 0, "disagree": 0, "too_close_to_tell": 10}}, "r²SCAN against HSE06": {"on_each_member's_sign": {"agree": 5, "disagree": 0}, "on_each_pair's_order": {"agree": 0, "disagree": 0, "too_close_to_tell": 10}, "mean_difference": 0.012, "mean_absolute_difference_as_percent_of_the_mean_size": 2.9, "mean_absolute_difference_in_changes_between_members_as_percent_of_their_mean_size": null}, "TASK against HSE06": {"on_each_member's_sign": {"agree": 4, "disagree": 0}, "on_each_pair's_order": {"agree": 0, "disagree": 0, "too_close_to_tell": 6}, "mean_difference": -0.0075, "mean_absolute_difference_as_percent_of_the_mean_size": 1.8, "mean_absolute_difference_in_changes_between_members_as_percent_of_their_mean_size": null}, "LAK against HSE06": {"on_each_member's_sign": {"agree": 4, "disagree": 0}, "on_each_pair's_order": {"agree": 0, "disagree": 0, "too_close_to_tell": 6}, "mean_difference": 0.0283, "mean_absolute_difference_as_percent_of_the_mean_size": 6.9, "mean_absolute_difference_in_changes_between_members_as_percent_of_their_mean_size": null}}}, {"quantity": "the electrons' optical mass over that of the undoped host's rigid bands with as many, less one, in %", "methods_and_checks": ["Plane-wave PAW calculations in VASP 6.6.1 (our patched build) of ordered supercells with the undoped lattice, on r²SCAN's structures (with rVV10 in a layered host), with no spin–orbit coupling. Our own script unfolds their bands onto the host's. Between two shapes of cell, for 120 donors and acceptors in r²SCAN, the dopant's effect on the Fermi level differed by a median of 0.006 eV (2% of its depth), and for one in ten by over 0.04 eV (9%). Its effect on the mass differed by under 4% of the mass for nine in ten."], "members": [{"member": "N", "note": "It takes the site C 2a, beside 4 Si (quasi-cubic). Another site or form lies close, and the other methods might prefer it. In HSE06, r²SCAN, TASK and LAK its effect on the Fermi level is uncertain.", "HSE06": -1.0, "r²SCAN": 0.0, "TASK": -1.0, "LAK": 1.0}, {"member": "P", "note": "It takes the site C 2b, beside 4 Si (hexagonal). Another site or form lies close, and the other methods might prefer it.", "HSE06": -1.0, "r²SCAN": 0.0, "TASK": -1.0, "LAK": 0.0}, {"member": "As", "note": "It takes the site C 2b, beside 4 Si (hexagonal). Another site or form lies close, and the other methods might prefer it. In HSE06, r²SCAN, TASK and LAK its effect on the Fermi level is uncertain.", "HSE06": -1.0, "r²SCAN": 0.0, "TASK": -2.0, "LAK": 0.0}, {"member": "Sb", "note": "It takes the site C 2b, beside 4 Si (hexagonal). Another site or form lies close, and the other methods might prefer it. In HSE06, r²SCAN, TASK and LAK its effect on the Fermi level is uncertain. In HSE06, r²SCAN, TASK and LAK a band edge isn't well defined.", "HSE06": 1.0, "r²SCAN": 2.0, "TASK": 0.0, "LAK": 5.0}, {"member": "Bi", "note": "It takes the site C 2b, beside 4 Si (hexagonal). Another site or form lies close, and the other methods might prefer it. In LAK its carriers are neither clearly free nor clearly bound. In HSE06 and r²SCAN its effect on the Fermi level is uncertain. In HSE06, r²SCAN, TASK and LAK a band edge isn't well defined.", "HSE06": 5.0, "r²SCAN": 6.0}], "agreement": {"margin": 8.0, "all methods": {"on_each_member's_sign": {"agree": 0, "disagree": 0, "too_close_to_tell": 5}, "on_each_pair's_order": {"agree": 0, "disagree": 0, "too_close_to_tell": 10}}, "r²SCAN against HSE06": {"on_each_member's_sign": {"agree": 0, "disagree": 0, "too_close_to_tell": 5}, "on_each_pair's_order": {"agree": 0, "disagree": 0, "too_close_to_tell": 10}, "mean_difference": 1.0, "mean_absolute_difference_as_percent_of_the_mean_size": null, "mean_absolute_difference_in_changes_between_members_as_percent_of_their_mean_size": null}, "TASK against HSE06": {"on_each_member's_sign": {"agree": 0, "disagree": 0, "too_close_to_tell": 4}, "on_each_pair's_order": {"agree": 0, "disagree": 0, "too_close_to_tell": 6}, "mean_difference": -0.5, "mean_absolute_difference_as_percent_of_the_mean_size": null, "mean_absolute_difference_in_changes_between_members_as_percent_of_their_mean_size": null}, "LAK against HSE06": {"on_each_member's_sign": {"agree": 0, "disagree": 0, "too_close_to_tell": 4}, "on_each_pair's_order": {"agree": 0, "disagree": 0, "too_close_to_tell": 6}, "mean_difference": 2.0, "mean_absolute_difference_as_percent_of_the_mean_size": null, "mean_absolute_difference_in_changes_between_members_as_percent_of_their_mean_size": null}}}, {"quantity": "the scattering potential for electrons, in eV Å³", "methods_and_checks": ["Plane-wave PAW calculations in VASP 6.6.1 (our patched build) of ordered supercells with the undoped lattice, on r²SCAN's structures (with rVV10 in a layered host), with no spin–orbit coupling. Our own script unfolds their bands onto the host's. The array folds host states near the conduction edge onto each other, and the dopant's self-consistent potential mixes them. The scattering potential is the root-mean-square matrix element between those that first become nearly level, about 0.00 eV from the edge and 1.18 Å⁻¹ apart, times the cell's volume. Where a second band is nearly level at the same wavevector, the mean includes the element with it too, which may be zero by symmetry. In the Born approximation the rate of scattering between them goes as its square. It isn't a mobility, and says nothing of scattering between other states. It's left out where the dopant mixes them strongly with further levels. It hasn't been checked against measurements."], "members": [{"member": "N", "note": "It takes the site C 2a, beside 4 Si (quasi-cubic). Another site or form lies close, and the other methods might prefer it. In HSE06, r²SCAN, TASK and LAK its effect on the Fermi level is uncertain.", "HSE06": 120.0, "r²SCAN": 100.0, "TASK": 110.0, "LAK": 110.0}, {"member": "P", "note": "It takes the site C 2b, beside 4 Si (hexagonal). Another site or form lies close, and the other methods might prefer it.", "HSE06": 91.0, "r²SCAN": 75.0, "TASK": 89.0, "LAK": 96.0}, {"member": "Ge", "note": "It takes the site C 2a, beside 4 Si (quasi-cubic). Another site or form lies close, and the other methods might prefer it. In HSE06, r²SCAN, TASK and LAK a band edge isn't well defined.", "TASK": 17.0}, {"member": "As", "note": "It takes the site C 2b, beside 4 Si (hexagonal). Another site or form lies close, and the other methods might prefer it. In HSE06, r²SCAN, TASK and LAK its effect on the Fermi level is uncertain.", "HSE06": 130.0, "r²SCAN": 110.0, "TASK": 130.0, "LAK": 130.0}, {"member": "Sn", "note": "It takes the site C 2b, beside 4 Si (hexagonal). Another site or form lies close, and the other methods might prefer it. In HSE06, r²SCAN, TASK and LAK other states lie between the host's edges, so the cell's own gap is narrower.", "HSE06": 90.0, "r²SCAN": 92.0, "TASK": 110.0, "LAK": 120.0}, {"member": "Sb", "note": "It takes the site C 2b, beside 4 Si (hexagonal). Another site or form lies close, and the other methods might prefer it. In HSE06, r²SCAN, TASK and LAK its effect on the Fermi level is uncertain. In HSE06, r²SCAN, TASK and LAK a band edge isn't well defined.", "r²SCAN": 150.0, "TASK": 180.0}, {"member": "Pb", "note": "It takes the site C 2b, beside 4 Si (hexagonal). Another site or form lies close, and the other methods might prefer it. In HSE06, r²SCAN, TASK and LAK other states lie between the host's edges, so the cell's own gap is narrower.", "HSE06": 100.0, "r²SCAN": 110.0, "TASK": 130.0}], "agreement": {"margin": 10.0, "all methods": {"on_each_member's_sign": {"agree": 6, "disagree": 0}, "on_each_pair's_order": {"agree": 7, "disagree": 1, "too_close_to_tell": 7}}, "r²SCAN against TASK": {"on_each_member's_sign": {"agree": 6, "disagree": 0}, "on_each_pair's_order": {"agree": 11, "disagree": 0, "too_close_to_tell": 4}, "mean_difference": -18.7, "mean_absolute_difference_as_percent_of_the_mean_size": 15.0, "mean_absolute_difference_in_changes_between_members_as_percent_of_their_mean_size": 22.4}, "HSE06 against TASK": {"on_each_member's_sign": {"agree": 5, "disagree": 0}, "on_each_pair's_order": {"agree": 3, "disagree": 1, "too_close_to_tell": 6}, "mean_difference": -7.6, "mean_absolute_difference_as_percent_of_the_mean_size": 10.9, "mean_absolute_difference_in_changes_between_members_as_percent_of_their_mean_size": 100.0}, "LAK against TASK": {"on_each_member's_sign": {"agree": 4, "disagree": 0}, "on_each_pair's_order": {"agree": 4, "disagree": 0, "too_close_to_tell": 2}, "mean_difference": 4.25, "mean_absolute_difference_as_percent_of_the_mean_size": 3.9, "mean_absolute_difference_in_changes_between_members_as_percent_of_their_mean_size": 30.1}}}, {"quantity": "the scattering potential for holes, in eV Å³", "methods_and_checks": ["Plane-wave PAW calculations in VASP 6.6.1 (our patched build) of ordered supercells with the undoped lattice, on r²SCAN's structures (with rVV10 in a layered host), with no spin–orbit coupling. Our own script unfolds their bands onto the host's. The array folds host states near the valence edge onto each other, and the dopant's self-consistent potential mixes them. The scattering potential is the root-mean-square matrix element between those that first become nearly level, about 0.14 eV from the edge and 0.59 Å⁻¹ apart, times the cell's volume. Where a second band is nearly level at the same wavevector, the mean includes the element with it too, which may be zero by symmetry. In the Born approximation the rate of scattering between them goes as its square. It isn't a mobility, and says nothing of scattering between other states. It's left out where the dopant mixes them strongly with further levels. It hasn't been checked against measurements."], "members": [{"member": "Mg", "note": "It takes the site C 2b, beside 4 Si (hexagonal). It lowers its site's symmetry to the point group m. Another site or form lies close, and the other methods might prefer it. In HSE06, r²SCAN, TASK and LAK it has a moment. In r²SCAN, TASK and LAK a band edge isn't well defined. In HSE06 other states lie between the host's edges, so the cell's own gap is narrower.", "HSE06": 98.0, "TASK": 99.0}, {"member": "Cd", "note": "It takes the site C 2b, beside 4 Si (hexagonal). In HSE06, r²SCAN, TASK and LAK it has a moment. In HSE06, r²SCAN, TASK and LAK other states lie between the host's edges, so the cell's own gap is narrower.", "HSE06": 97.0, "r²SCAN": 95.0, "TASK": 99.0, "LAK": 94.0}, {"member": "In", "note": "It takes the site C 2b, beside 4 Si (hexagonal). Another site or form lies close, and the other methods might prefer it. In HSE06, r²SCAN, TASK and LAK it has a moment.", "HSE06": 110.0, "r²SCAN": 110.0, "TASK": 120.0, "LAK": 110.0}, {"member": "Tl", "note": "It takes the site C 2b, beside 4 Si (hexagonal). Another site or form lies close, and the other methods might prefer it. In HSE06, r²SCAN, TASK and LAK it has a moment.", "HSE06": 110.0, "r²SCAN": 110.0, "TASK": 110.0, "LAK": 110.0}], "agreement": {"margin": 10.0, "all methods": {"on_each_member's_sign": {"agree": 4, "disagree": 0}, "on_each_pair's_order": {"agree": 4, "disagree": 0, "too_close_to_tell": 2}}, "TASK against HSE06": {"on_each_member's_sign": {"agree": 4, "disagree": 0}, "on_each_pair's_order": {"agree": 4, "disagree": 0, "too_close_to_tell": 2}, "mean_difference": 3.25, "mean_absolute_difference_as_percent_of_the_mean_size": 3.1, "mean_absolute_difference_in_changes_between_members_as_percent_of_their_mean_size": null}, "r²SCAN against HSE06": {"on_each_member's_sign": {"agree": 3, "disagree": 0}, "on_each_pair's_order": {"agree": 2, "disagree": 0, "too_close_to_tell": 1}, "mean_difference": -0.667, "mean_absolute_difference_as_percent_of_the_mean_size": 0.6, "mean_absolute_difference_in_changes_between_members_as_percent_of_their_mean_size": null}, "LAK against HSE06": {"on_each_member's_sign": {"agree": 3, "disagree": 0}, "on_each_pair's_order": {"agree": 2, "disagree": 0, "too_close_to_tell": 1}, "mean_difference": -1.0, "mean_absolute_difference_as_percent_of_the_mean_size": 0.9, "mean_absolute_difference_in_changes_between_members_as_percent_of_their_mean_size": null}}}]}